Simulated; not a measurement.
{"series": "Core levels after a step on hydroxylated monoclinic HfO₂(-111), with 2.3 terminal OH and 2.3 bridging OH per nm²: AlL₃ binds at O–H and loses L as HL", "what_changes": "the ligand L", "about": "These values are gathered from the members' own records, and the series may have further members that aren't given here. A pair of members is compared in the methods that have both. The methods disagree on it if two put it in opposite orders, each by more than any stated margin, and it's otherwise too close to tell if one is within that margin. Signs are counted likewise. A percentage is null where the mean size is within the margin. Agreement between methods doesn't show that they're right.", "quantities": [{"quantity": "Al 2p3/2 binding energy from the clean face's vacuum level, in eV", "methods_and_checks": ["Plane-wave PAW DFT in VASP 6.6.1, as the difference of total energies with and without a core hole, corrected on a surface for the hole's periodic images. Each functional takes the same structure, which r²SCAN+rVV10 in our DFT code relaxed, mostly from a learned potential's proposal. Each element's binding energies are tied to one measured line, so the functionals' agreement on their size shows little, and it's their changes between members that test them. The runs have a frozen core, and on our test molecules r²SCAN's 2p shifts of Al, Si, P and S were on average 6 to 7% larger than all-electron PySCF's, by up to 0.6 eV, and some metals' were off by as large a share or more. A small shift whose initial- and final-state parts nearly cancel can be off by a larger one. A member with unlike atoms of an element gives the sort that its note names. Unless the quantity names an element, that atom can be of another element from one member to the next, as the one that binds comes first. Outside metals each face has its own zero, its vacuum level, so a change of binding energy between faces includes that of their potentials, and spectra wouldn't show it as it stands. Members can differ in their site and coverage, and their own records have the known errors."], "members": [{"member": "Et (monomer)", "note": "2p3/2 of Al in C4H10Al, bonded to 2 C, and to 2 O of the surface; its own record has a doubt; its sort is unchecked against measurements", "r²SCAN": 77.76, "HSE06": 77.72, "PBEsol": 77.65}, {"member": "Me (monomer)", "note": "2p3/2 of Al in C2H6Al, bonded to 2 C, and to 2 O of the surface; its sort is unchecked against measurements", "r²SCAN": 78.08, "HSE06": 78.04, "PBEsol": 77.96}], "agreement": {"margin": 0.1, "all methods": {"on_each_member's_sign": {"agree": 2, "disagree": 0}, "on_each_pair's_order": {"agree": 1, "disagree": 0}}, "HSE06 against r²SCAN": {"on_each_member's_sign": {"agree": 2, "disagree": 0}, "on_each_pair's_order": {"agree": 1, "disagree": 0}, "mean_difference": -0.04, "mean_absolute_difference_as_percent_of_the_mean_size": 0.1, "mean_absolute_difference_in_changes_between_members_as_percent_of_their_mean_size": 0.0}, "PBEsol against r²SCAN": {"on_each_member's_sign": {"agree": 2, "disagree": 0}, "on_each_pair's_order": {"agree": 1, "disagree": 0}, "mean_difference": -0.115, "mean_absolute_difference_as_percent_of_the_mean_size": 0.1, "mean_absolute_difference_in_changes_between_members_as_percent_of_their_mean_size": 3.1}}}, {"quantity": "C 1s binding energy from the clean face's vacuum level, in eV", "methods_and_checks": ["Plane-wave PAW DFT in VASP 6.6.1, as the difference of total energies with and without a core hole, corrected on a surface for the hole's periodic images. Each functional takes the same structure, which r²SCAN+rVV10 in our DFT code relaxed, mostly from a learned potential's proposal. Each element's binding energies are tied to one measured line, so the functionals' agreement on their size shows little, and it's their changes between members that test them. The runs have a frozen core, and on our test molecules r²SCAN's 2p shifts of Al, Si, P and S were on average 6 to 7% larger than all-electron PySCF's, by up to 0.6 eV, and some metals' were off by as large a share or more. A small shift whose initial- and final-state parts nearly cancel can be off by a larger one. A member with unlike atoms of an element gives the sort that its note names. Unless the quantity names an element, that atom can be of another element from one member to the next, as the one that binds comes first. Outside metals each face has its own zero, its vacuum level, so a change of binding energy between faces includes that of their potentials, and spectra wouldn't show it as it stands. Members can differ in their site and coverage, and their own records have the known errors."], "members": [{"member": "Et (monomer)", "note": "1s of C in C4H10Al, bonded to 2 H, C and Al; the mean of 1 at 288.29 and 1 at 288.58 in r²SCAN; its own record has a doubt; its sort is unchecked against measurements", "r²SCAN": 288.44, "HSE06": 288.49, "PBEsol": 288.53}, {"member": "Me (monomer)", "note": "1s of C in C2H6Al, bonded to 3 H and Al, and to Hf of the surface; its sort is unchecked against measurements", "r²SCAN": 288.67, "HSE06": 288.72, "PBEsol": 288.72}], "agreement": {"margin": 0.1, "all methods": {"on_each_member's_sign": {"agree": 2, "disagree": 0}, "on_each_pair's_order": {"agree": 1, "disagree": 0}}, "HSE06 against r²SCAN": {"on_each_member's_sign": {"agree": 2, "disagree": 0}, "on_each_pair's_order": {"agree": 1, "disagree": 0}, "mean_difference": 0.05, "mean_absolute_difference_as_percent_of_the_mean_size": 0.0, "mean_absolute_difference_in_changes_between_members_as_percent_of_their_mean_size": 0.0}, "PBEsol against r²SCAN": {"on_each_member's_sign": {"agree": 2, "disagree": 0}, "on_each_pair's_order": {"agree": 1, "disagree": 0}, "mean_difference": 0.07, "mean_absolute_difference_as_percent_of_the_mean_size": 0.0, "mean_absolute_difference_in_changes_between_members_as_percent_of_their_mean_size": 17.4}}}, {"quantity": "shift from the substrate's own line, of a surface atom that the species has changed, in eV", "methods_and_checks": ["Plane-wave PAW DFT in VASP 6.6.1, as the difference of total energies with and without a core hole, corrected on a surface for the hole's periodic images. Each functional takes the same structure, which r²SCAN+rVV10 in our DFT code relaxed, mostly from a learned potential's proposal. Each element's binding energies are tied to one measured line, so the functionals' agreement on their size shows little, and it's their changes between members that test them. The runs have a frozen core, and on our test molecules r²SCAN's 2p shifts of Al, Si, P and S were on average 6 to 7% larger than all-electron PySCF's, by up to 0.6 eV, and some metals' were off by as large a share or more. A small shift whose initial- and final-state parts nearly cancel can be off by a larger one. A member with unlike atoms of an element gives the sort that its note names. Unless the quantity names an element, that atom can be of another element from one member to the next, as the one that binds comes first. Outside metals each face has its own zero, its vacuum level, so a change of binding energy between faces includes that of their potentials, and spectra wouldn't show it as it stands. Members can differ in their site and coverage, and their own records have the known errors."], "members": [{"member": "Et (monomer)", "note": "1s of surface O bonded to 2 Hf, and to Al of the species; its own record has a doubt; its sort is unchecked against measurements", "r²SCAN": -0.05, "HSE06": -0.06, "PBEsol": -0.09}, {"member": "Me (monomer)", "note": "1s of surface O bonded to 2 Hf, and to Al of the species; its sort is unchecked against measurements", "r²SCAN": -0.03, "HSE06": -0.04, "PBEsol": -0.07}], "agreement": {"margin": 0.1, "all methods": {"on_each_member's_sign": {"agree": 0, "disagree": 0, "too_close_to_tell": 2}, "on_each_pair's_order": {"agree": 0, "disagree": 0, "too_close_to_tell": 1}}, "HSE06 against r²SCAN": {"on_each_member's_sign": {"agree": 0, "disagree": 0, "too_close_to_tell": 2}, "on_each_pair's_order": {"agree": 0, "disagree": 0, "too_close_to_tell": 1}, "mean_difference": -0.01, "mean_absolute_difference_as_percent_of_the_mean_size": null, "mean_absolute_difference_in_changes_between_members_as_percent_of_their_mean_size": null}, "PBEsol against r²SCAN": {"on_each_member's_sign": {"agree": 0, "disagree": 0, "too_close_to_tell": 2}, "on_each_pair's_order": {"agree": 0, "disagree": 0, "too_close_to_tell": 1}, "mean_difference": -0.04, "mean_absolute_difference_as_percent_of_the_mean_size": null, "mean_absolute_difference_in_changes_between_members_as_percent_of_their_mean_size": null}}}]}